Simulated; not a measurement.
{"material": "monolayer WSe₂ on VSe₂", "family": "contacts to monolayer semiconductors", "design": {"channel": "WSe2", "contact": "VSe2", "face": null}, "system": "monolayer WSe₂ on VSe₂", "channel": "WSe₂", "contact": "VSe₂", "contact_structure": "1T", "contact_face": "(0001)", "method": "One unstrained sheet on a slab of the contact, relaxed in r²SCAN+rVV10 by our DFT code, with 0.1 eV of Gaussian smearing, from a structure that the learned potential PET-MAD had chosen and relaxed. The free sheet's HSE06 band edges, with spin–orbit shifts from r²SCAN in VASP, are placed by the electrostatic potential at the sheet's innermost atoms. The values are the cells' weighted mean.", "check_against_measurements": {"summary": "Against published spectra of 18 monolayers on clean conductors (such as those of Bruix et al.), hole barriers were 0.20 eV off (root mean square, and 0.64 at worst), and the change from one channel to another 0.13 eV off, while three monolayer transistors' electron barriers (Xing et al. and Liu et al.) were 0.16 to 0.63 eV under the calculated ones. The change from one contact to another is much less sure: in those spectra it was 0.23 eV off, no better than predicting no change (0.20), and in devices, mostly of thicker flakes that were calculated as one sheet, it was 0.34 eV off against 0.42, a gain that rests on one laboratory's series, with only 5 of 14 large calculated changes measured at half their size or more. One more measured contact gave no result, as its relaxation didn't settle. A later comparison, with one spectrum each of MoSSe, WSSe, PtTe₂, phosphorene, arsenene and PbI₂ (such as that of Sakano et al.), was worse: their hole barriers were 0.38 eV off (0.73 for phosphorene), and a change of channel 0.41 eV, against 0.73 for predicting none. Beyond those, only the dichalcogenides of Mo and W, PtSe₂, InSe and GaSe were compared. The other properties, the metallic compounds and most of the other contacts weren't.", "properties": {"electron barrier": {"bar": "missed, with an error of 0.23 eV in a change of contact in spectra, against 0.20 for predicting no change, though it met the bar in devices and, over all the spectra, for a change of channel", "least_change_taken_as_resolved": "0.45 eV"}, "hole barrier": {"bar": "missed, with an error of 0.23 eV in a change of contact in spectra, against 0.20 for predicting no change, though it met the bar in devices and, over all the spectra, for a change of channel", "least_change_taken_as_resolved": "0.45 eV"}}, "failed": {"a barrier's change between two contacts, against spectra": "an error in a change of 0.23 eV, against a bar of 0.40 and 0.20 for predicting no change, though it beat that against devices"}}, "limits": "This is an ideal, clean and static contact to an undoped sheet, unlike a metal that is evaporated straight onto one. The free sheet's edges are moved rigidly, which leaves out the contact's screening of the gap and the mixing of their states. Barriers read from transistors can be far lower. Only pure Fe, Co and Ni have spin, and no charge density wave is looked for. The sheet can shift one thin slab's work function by up to about 0.3 eV.", "definitions": "The electron barrier is the sheet's conduction edge less the Fermi level, and the hole barrier the Fermi level less its valence edge. The spacing is between the two facing planes of atoms. The work of separation parts the two without letting either relax.", "free_sheet": {"structure": "2H", "lattice_A": [3.299, 3.299], "ionisation_energy_eV": 5.229, "electron_affinity_eV": 3.48}, "values": {"electron_barrier_eV": 1.492, "hole_barrier_eV": 0.257, "work_function_of_slab_underside_eV": 5.223, "vacuum_level_change_on_adding_sheet_eV": -0.241, "rigid_work_of_separation_J_per_m2": 0.354, "spacing_between_outer_planes_A": 3.252}, "cells": [{"contact_thickness": "2 layers", "contact_strains": [-0.01, -0.01], "area_A2": 9.42, "weight": 0.752, "values": {"electron_barrier_eV": 1.468, "hole_barrier_eV": 0.281, "work_function_of_slab_underside_eV": 5.187, "vacuum_level_change_on_adding_sheet_eV": -0.229, "rigid_work_of_separation_J_per_m2": 0.371, "spacing_between_outer_planes_A": 3.199}, "largest_force_eV_per_A": 0.003, "structure_from_learned_potential": {"cell_A": [[3.299, 0.0, 0.0], [-1.649, 2.857, 0.0], [0.0, 0.0, 30.123]], "symbols": ["W", "Se", "Se", "Se", "V", "Se", "Se", "V", "Se"], "positions_A": [[1.656, 2.859, 21.458], [1.656, 4.764, 23.123], [1.658, 4.763, 19.794], [0.006, -0.002, 16.457], [1.657, 0.946, 14.891], [0.007, 1.902, 13.328], [0.0, 0.0, 10.131], [1.649, 0.952, 8.569], [0.0, 1.904, 7.0]]}, "structure_after_dft": {"cell_A": [[3.299, 0.0, 0.0], [-1.649, 2.857, 0.0], [0.0, 0.0, 30.123]], "symbols": ["W", "Se", "Se", "Se", "V", "Se", "Se", "V", "Se"], "positions_A": [[1.658, 2.859, 21.332], [1.658, 4.764, 22.997], [1.658, 4.764, 19.667], [0.005, 0.001, 16.468], [1.654, 0.953, 14.899], [0.005, 1.905, 13.34], [0.0, 0.0, 10.25], [1.649, 0.952, 8.695], [0.0, 1.904, 7.12]]}}, {"contact_thickness": "2 layers", "contact_strains": [0.0304, 0.0304], "area_A2": 122.51, "weight": 0.248, "values": {"electron_barrier_eV": 1.565, "hole_barrier_eV": 0.184, "work_function_of_slab_underside_eV": 5.333, "vacuum_level_change_on_adding_sheet_eV": -0.278, "rigid_work_of_separation_J_per_m2": 0.302, "spacing_between_outer_planes_A": 3.414}, "largest_force_eV_per_A": 0.033, "structure_from_learned_potential": {"cell_A": [[-3.299, 11.427, 0.0], [-8.247, -8.57, 0.0], [0.0, 0.0, 29.994]], "symbols": ["W", "Se", "Se", "W", "Se", "Se", "W", "Se", "Se", "W", "Se", "Se", "W", "Se", "Se", "W", "Se", "Se", "W", "Se", "Se", "W", "Se", "Se", "W", "Se", "Se", "W", "Se", "Se", "W", "Se", "Se", "W", "Se", "Se", "W", "Se", "Se", "Se", "Se", "Se", "Se", "Se", "Se", "Se", "Se", "Se", "Se", "Se", "Se", "V", "V", "V", "V", "V", "V", "V", "V", "V", "V", "V", "V", "Se", "Se", "Se", "Se", "Se", "Se", "Se", "Se", "Se", "Se", "Se", "Se", "Se", "Se", "Se", "Se", "Se", "Se", "Se", "Se", "Se", "Se", "Se", "Se", "V", "V", "V", "V", "V", "V", "V", "V", "V", "V", "V", "V", "Se", "Se", "Se", "Se", "Se", "Se", "Se", "Se", "Se", "Se", "Se", "Se"], "positions_A": [[-11.797, -1.968, 21.332], [-11.795, -0.062, 22.992], [-11.784, -0.064, 19.667], [-13.444, 0.889, 21.322], [-13.446, 2.792, 22.985], [-13.44, 2.792, 19.653], [-15.095, 3.742, 21.318], [-15.098, 5.644, 22.988], [-15.099, 5.652, 19.658], [-10.14, 0.887, 21.329], [-10.144, 2.792, 22.989], [-10.137, 2.787, 19.658], [-11.794, 3.741, 21.322], [-11.796, 5.643, 22.99], [-11.799, 5.643, 19.66], [-13.449, 6.596, 21.328], [-13.446, 8.501, 22.994], [-13.446, 8.503, 19.674], [-8.495, 3.744, 21.323], [-8.496, 5.646, 22.989], [-8.496, 5.647, 19.656], [-10.148, 6.595, 21.325], [-10.142, 8.5, 22.99], [-10.148, 8.495, 19.661], [-11.794, 9.453, 21.331], [-11.79, 11.36, 22.992], [-11.788, 11.353, 19.665], [-5.2, 3.746, 21.324], [-5.202, 5.649, 22.991], [-5.197, 5.656, 19.662], [-6.85, 6.602, 21.324], [-6.847, 8.506, 22.986], [-6.842, 8.505, 19.656], [-8.496, 9.454, 21.32], [-8.494, 11.359, 22.984], [-8.495, 11.356, 19.653], [-10.142, 12.312, 21.322], [-10.145, 14.217, 22.988], [-10.143, 14.219, 19.656], [-0.004, -0.002, 16.169], [-1.643, 5.72, 16.137], [-2.459, 2.382, 16.162], [-3.302, -0.953, 16.168], [-4.125, -4.286, 16.171], [-4.132, 8.085, 16.15], [-4.939, 4.755, 16.158], [-5.769, 1.438, 16.169], [-6.601, -1.887, 16.16], [-7.414, -5.228, 16.167], [-8.247, 3.812, 16.176], [-9.082, 0.485, 16.154], [-1.918, 0.462, 14.652], [-3.576, 6.182, 14.637], [-4.377, 2.856, 14.649], [-5.221, -0.459, 14.652], [-6.051, -3.8, 14.651], [-2.77, -2.863, 14.649], [-6.876, 5.236, 14.652], [-7.691, 1.924, 14.651], [-8.52, -1.407, 14.639], [-1.078, 3.802, 14.643], [-6.866, -7.146, 14.654], [-11.008, 0.95, 14.644], [-1.379, -1.428, 13.137], [-3.016, 4.283, 13.133], [-3.843, 0.954, 13.139], [-4.676, -2.374, 13.139], [-5.496, -5.711, 13.145], [-5.502, 6.664, 13.137], [-6.319, 3.336, 13.142], [-7.144, 0.013, 13.137], [-7.966, -3.326, 13.135], [-0.543, 1.903, 13.141], [-9.622, 2.386, 13.142], [-2.201, 7.623, 13.131], [0.0, 0.0, 10.03], [-1.649, 5.714, 10.03], [-2.474, 2.381, 10.03], [-3.299, -0.952, 10.03], [-4.124, -4.285, 10.03], [-4.124, 8.094, 10.03], [-4.948, 4.761, 10.03], [-5.773, 1.428, 10.03], [-6.598, -1.904, 10.03], [-7.422, -5.238, 10.03], [-8.247, 3.809, 10.03], [-9.072, 0.476, 10.03], [-1.924, 0.476, 8.52], [-3.574, 6.19, 8.52], [-4.398, 2.857, 8.52], [-5.223, -0.476, 8.52], [-6.048, -3.809, 8.52], [-2.749, -2.857, 8.52], [-6.872, 5.238, 8.52], [-7.697, 1.904, 8.52], [-8.522, -1.428, 8.52], [-1.1, 3.809, 8.52], [-6.872, -7.142, 8.52], [-10.996, 0.952, 8.52], [-1.374, -1.428, 7.0], [-3.024, 4.285, 7.0], [-3.849, 0.952, 7.0], [-4.673, -2.381, 7.0], [-5.498, -5.714, 7.0], [-5.498, 6.666, 7.0], [-6.323, 3.333, 7.0], [-7.147, 0.0, 7.0], [-7.972, -3.333, 7.0], [-0.55, 1.904, 7.0], [-9.621, 2.381, 7.0], [-2.199, 7.618, 7.0]]}, "structure_after_dft": {"cell_A": [[-3.299, 11.427, 0.0], [-8.247, -8.57, 0.0], [0.0, 0.0, 29.994]], "symbols": ["W", "Se", "Se", "W", "Se", "Se", "W", "Se", "Se", "W", "Se", "Se", "W", "Se", "Se", "W", "Se", "Se", "W", "Se", "Se", "W", "Se", "Se", "W", "Se", "Se", "W", "Se", "Se", "W", "Se", "Se", "W", "Se", "Se", "W", "Se", "Se", "Se", "Se", "Se", "Se", "Se", "Se", "Se", "Se", "Se", "Se", "Se", "Se", "V", "V", "V", "V", "V", "V", "V", "V", "V", "V", "V", "V", "Se", "Se", "Se", "Se", "Se", "Se", "Se", "Se", "Se", "Se", "Se", "Se", "Se", "Se", "Se", "Se", "Se", "Se", "Se", "Se", "Se", "Se", "Se", "Se", "V", "V", "V", "V", "V", "V", "V", "V", "V", "V", "V", "V", "Se", "Se", "Se", "Se", "Se", "Se", "Se", "Se", "Se", "Se", "Se", "Se"], "positions_A": [[-11.742, -1.96, 21.273], [-11.738, -0.053, 22.932], [-11.726, -0.055, 19.606], [-13.386, 0.895, 21.259], [-13.391, 2.798, 22.923], [-13.385, 2.799, 19.59], [-15.04, 3.749, 21.254], [-15.046, 5.65, 22.928], [-15.048, 5.661, 19.597], [-10.081, 0.893, 21.269], [-10.086, 2.798, 22.931], [-10.08, 2.794, 19.599], [-11.737, 3.744, 21.262], [-11.742, 5.647, 22.931], [-11.748, 5.648, 19.602], [-13.395, 6.601, 21.27], [-13.391, 8.508, 22.937], [-13.395, 8.508, 19.616], [-8.438, 3.75, 21.264], [-8.44, 5.654, 22.929], [-8.444, 5.652, 19.596], [-10.093, 6.599, 21.265], [-10.084, 8.505, 22.929], [-10.096, 8.497, 19.598], [-11.737, 9.456, 21.271], [-11.73, 11.365, 22.932], [-11.732, 11.357, 19.607], [-5.146, 3.754, 21.263], [-5.148, 5.658, 22.931], [-5.142, 5.665, 19.602], [-6.795, 6.61, 21.261], [-6.791, 8.515, 22.923], [-6.788, 8.512, 19.591], [-8.441, 9.46, 21.255], [-8.437, 11.364, 22.921], [-8.44, 11.365, 19.586], [-10.084, 12.319, 21.26], [-10.089, 14.223, 22.928], [-10.09, 14.227, 19.593], [0.011, -0.057, 16.216], [-1.546, 5.748, 16.138], [-2.302, 2.34, 16.217], [-3.23, -1.013, 16.178], [-4.212, -4.328, 16.209], [-4.202, 7.96, 16.169], [-4.945, 4.658, 16.132], [-5.729, 1.505, 16.136], [-6.597, -1.741, 16.175], [-7.358, -5.182, 16.211], [-8.337, 3.836, 16.239], [-9.147, 0.581, 16.196], [-1.775, 0.303, 14.652], [-3.468, 5.862, 14.735], [-4.058, 2.761, 14.765], [-4.974, -0.248, 14.732], [-6.113, -3.521, 14.708], [-2.934, -3.106, 14.621], [-7.178, 5.163, 14.584], [-7.927, 2.135, 14.578], [-8.574, -1.09, 14.614], [-0.859, 3.878, 14.646], [-7.004, -7.113, 14.651], [-11.204, 0.766, 14.705], [-1.428, -1.528, 13.12], [-2.936, 4.208, 13.118], [-3.738, 0.974, 13.114], [-4.702, -2.306, 13.153], [-5.601, -5.664, 13.138], [-5.517, 6.553, 13.207], [-6.346, 3.344, 13.216], [-7.111, 0.124, 13.205], [-7.958, -3.212, 13.128], [-0.56, 1.907, 13.119], [-9.739, 2.397, 13.131], [-2.263, 7.581, 13.157], [0.0, 0.0, 10.077], [-1.649, 5.714, 10.077], [-2.474, 2.381, 10.077], [-3.299, -0.952, 10.077], [-4.124, -4.285, 10.077], [-4.124, 8.094, 10.077], [-4.948, 4.761, 10.077], [-5.773, 1.428, 10.077], [-6.598, -1.904, 10.077], [-7.422, -5.238, 10.077], [-8.247, 3.809, 10.077], [-9.072, 0.476, 10.077], [-1.924, 0.476, 8.567], [-3.574, 6.19, 8.567], [-4.398, 2.857, 8.567], [-5.223, -0.476, 8.567], [-6.048, -3.809, 8.567], [-2.749, -2.857, 8.567], [-6.872, 5.238, 8.567], [-7.697, 1.904, 8.567], [-8.522, -1.428, 8.567], [-1.1, 3.809, 8.567], [-6.872, -7.142, 8.567], [-10.996, 0.952, 8.567], [-1.374, -1.428, 7.045], [-3.024, 4.285, 7.045], [-3.849, 0.952, 7.045], [-4.673, -2.381, 7.045], [-5.498, -5.714, 7.045], [-5.498, 6.666, 7.045], [-6.323, 3.333, 7.045], [-7.147, 0.0, 7.045], [-7.972, -3.333, 7.045], [-0.55, 1.904, 7.045], [-9.621, 2.381, 7.045], [-2.199, 7.618, 7.045]]}}], "notes_on_the_results": {"notes": ["in the second cell, the contact's top layer has distorted, by up to 0.38 Å, as in a charge density wave that fits this cell or by the sheet's pull, while the slab's bottom was held flat, so the barriers and the step in the vacuum level include any change that this makes in the contact"]}, "run_times": ["starting structure from the learned potential PET-MAD, 2 runs (9 to 111 atoms): 19 to 45 s each on 16 vCPUs (AMD EPYC).", "r²SCAN+rVV10 relaxation in our DFT code (9 atoms): 29 s on 16 vCPUs (AMD EPYC).", "r²SCAN+rVV10 single point in our DFT code (9 atoms): 41 s on 16 vCPUs (Intel Xeon).", "r²SCAN+rVV10 single points on the whole and its two parts in our DFT code (9 atoms): 34 s on 16 vCPUs (AMD EPYC).", "r²SCAN+rVV10 relaxation in our DFT code (111 atoms): 2,745 s on 60 vCPUs (AMD EPYC).", "r²SCAN+rVV10 single point in our DFT code (111 atoms): 377 s on 60 vCPUs (AMD EPYC).", "r²SCAN+rVV10 single points on the whole and its two parts in our DFT code (111 atoms): 165 s on 60 vCPUs (AMD EPYC)."]}